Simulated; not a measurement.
{"material": "amorphous HfSnO₄ on GaN", "family": "amorphous insulators on GaN and silicon carbide", "design": {"channel": "GaN", "host": "Hf", "guest": "Sn", "share": 0.5, "nitrogen": 0}, "what": "one periodic stack of amorphous HfSnO₄ and GaN(0001), with two interfaces", "formula": "Ga120Hf18Sn18H18N120O81", "method": "Quenched from the melt with the learned potential PET-MAD, and partly relaxed in r²SCAN with the channel's inner planes held. The barriers use this stack's line-up, HSE06 edges for the channel, and dielectric-dependent PBE0 edges for the vibrating glass. The channel is two mirrored halves, whose backs are capped with hydrogen and face each other across a gap.", "check_against_measurements": {"summary": "Barriers for holes were compared with 18 photoemission values from three groups, mostly of simple oxides on GaN. A change of insulator within one group's values was 0.63 eV off, against 1.03 eV for predicting no change, but among the metal oxides alone it was hardly better than predicting no change. Barriers for electrons failed the same check (1.6 eV off, no better than no change), and oxynitrides, the interface's own dipole and the other properties are unchecked.", "properties": {"barrier for holes": {"bar": "missed, with an error in a change of 0.63 eV, where 0.5 was allowed and predicting no change gives 1.03", "least_change_taken_as_resolved": "0.65 eV"}}, "failed": {"barrier for electrons": "an error in a change of 1.63 eV, against a bar of 0.50 and 1.60 for predicting no change"}}, "known_limit": "Against 12 measured cases on GaN and SiC, ten of this method's conduction edges were within about 0.8 eV, as often high as low. MgO's was about 3 eV too low, and that of an oxide of Al and Ti 1.5 eV too high. So a change in the barrier for electrons between insulators was no better than predicting none.", "caveats": ["By our own rule, a cell is partly crystallised if its cations' strongest Bragg peak is over half a perfect crystal's. Glassy ones have 0.15 to 0.4 of it, and some lie between.", "The hybrid's gaps of these glasses can miss those of real films by about 2 eV either way. Silica's is 9.9 eV against a measured 8.9 (Afanas'ev and Stesmans, 2000), and MgO's barriers on GaN are 2.3 eV for holes and 0.1 for electrons, against a measured 1.2 and 2.8 (Supardan and colleagues, 2019)."], "against_photoemission": "This very pair wasn't compared. In the check's HfO₂ on GaN, the barrier for holes is 0.31 eV above the median of 2 series of measurements (whose values span 1.3 eV). This design may miss by another amount.", "quench_ps": 13.8, "partly_crystallised": false, "strongest_bragg_peak_of_the_cations": 0.276, "barriers_ev": {"electrons": -0.004, "holes": 1.187}, "r2scan_gap_at_one_k_point_ev": 2.094, "largest_force_left_ev_angstrom": 0.054, "structure_from_learned_potential": {"lattice_angstrom": [[9.567, 5.524, 0.0], [-9.567, 5.524, 0.0], [0.0, 0.0, 45.155]], "sites_fractional": [["Ga", 0.9914, 0.4984, 0.6194], ["Ga", 0.1613, 0.8318, 0.619], ["Ga", 0.9922, 0.9982, 0.623], ["Ga", 0.1625, 0.3324, 0.6234], ["Ga", 0.3236, 0.6618, 0.6192], ["Ga", 0.3292, 0.1717, 0.622], ["Ga", 0.4937, 0.5035, 0.6232], ["Ga", 0.6618, 0.8311, 0.6206], ["Ga", 0.4952, 0.998, 0.6215], ["Ga", 0.6647, 0.3318, 0.6238], ["Ga", 0.8281, 0.6648, 0.6226], ["Ga", 0.8259, 0.1631, 0.6205], ["N", 0.1595, 0.6653, 0.606], ["N", 0.3288, 0.0028, 0.6077], ["N", 0.1596, 0.1635, 0.6081], ["N", 0.3269, 0.4968, 0.6065], ["N", 0.4937, 0.8303, 0.607], ["N", 0.4985, 0.3367, 0.6092], ["N", 0.6615, 0.6648, 0.6076], ["N", 0.8282, 0.9978, 0.607], ["N", 0.6603, 0.1641, 0.607], ["N", 0.8253, 0.4986, 0.6067], ["N", 0.995, 0.8338, 0.6074], ["N", 0.9956, 0.3308, 0.6076], ["Ga", 0.1658, 0.6663, 0.5631], ["Ga", 0.3333, 0.001, 0.5641], ["Ga", 0.1655, 0.1661, 0.5646], ["Ga", 0.3327, 0.4988, 0.5639], ["Ga", 0.4996, 0.8333, 0.5639], ["Ga", 0.5006, 0.3344, 0.5651], ["Ga", 0.6659, 0.6659, 0.5644], ["Ga", 0.8331, 0.9997, 0.5639], ["Ga", 0.6659, 0.1667, 0.5641], ["Ga", 0.8316, 0.4997, 0.564], ["Ga", 0.9986, 0.8335, 0.5642], ["Ga", 0.0002, 0.3328, 0.5642], ["N", 0.0, 0.5, 0.5497], ["N", 0.1667, 0.8333, 0.5497], ["N", 0.0, 0.0, 0.5497], ["N", 0.1667, 0.3333, 0.5497], ["N", 0.3333, 0.6667, 0.5497], ["N", 0.3333, 0.1667, 0.5497], ["N", 0.5, 0.5, 0.5497], ["N", 0.6667, 0.8333, 0.5497], ["N", 0.5, 0.0, 0.5497], ["N", 0.6667, 0.3333, 0.5497], ["N", 0.8333, 0.6667, 0.5497], ["N", 0.8333, 0.1667, 0.5497], ["Ga", 0.0, 0.5, 0.5063], ["Ga", 0.1667, 0.8333, 0.5063], ["Ga", 0.0, 0.0, 0.5063], ["Ga", 0.1667, 0.3333, 0.5063], ["Ga", 0.3333, 0.6667, 0.5063], ["Ga", 0.3333, 0.1667, 0.5063], ["Ga", 0.5, 0.5, 0.5063], ["Ga", 0.6667, 0.8333, 0.5063], ["Ga", 0.5, 0.0, 0.5063], ["Ga", 0.6667, 0.3333, 0.5063], ["Ga", 0.8333, 0.6667, 0.5063], ["Ga", 0.8333, 0.1667, 0.5063], ["N", 0.1667, 0.6667, 0.4921], ["N", 0.3333, 1.0, 0.4921], ["N", 0.1667, 0.1667, 0.4921], ["N", 0.3333, 0.5, 0.4921], ["N", 0.5, 0.8333, 0.4921], ["N", 0.5, 0.3333, 0.4921], ["N", 0.6667, 0.6667, 0.4921], ["N", 0.8333, 1.0, 0.4921], ["N", 0.6667, 0.1667, 0.4921], ["N", 0.8333, 0.5, 0.4921], ["N", 0.0, 0.8333, 0.4921], ["N", 1.0, 0.3333, 0.4921], ["Ga", 0.1667, 0.6667, 0.4488], ["Ga", 0.3333, 1.0, 0.4488], ["Ga", 0.1667, 0.1667, 0.4488], ["Ga", 0.3333, 0.5, 0.4488], ["Ga", 0.5, 0.8333, 0.4488], ["Ga", 0.5, 0.3333, 0.4488], ["Ga", 0.6667, 0.6667, 0.4488], ["Ga", 0.8333, 1.0, 0.4488], ["Ga", 0.6667, 0.1667, 0.4488], ["Ga", 0.8333, 0.5, 0.4488], ["Ga", 0.0, 0.8333, 0.4488], ["Ga", 1.0, 0.3333, 0.4488], ["N", 0.0, 0.5, 0.4346], ["N", 0.1667, 0.8333, 0.4346], ["N", 0.0, 0.0, 0.4346], ["N", 0.1667, 0.3333, 0.4346], ["N", 0.3333, 0.6667, 0.4346], ["N", 0.3333, 0.1667, 0.4346], ["N", 0.5, 0.5, 0.4346], ["N", 0.6667, 0.8333, 0.4346], ["N", 0.5, 0.0, 0.4346], ["N", 0.6667, 0.3333, 0.4346], ["N", 0.8333, 0.6667, 0.4346], ["N", 0.8333, 0.1667, 0.4346], ["Ga", 0.0, 0.5, 0.3913], ["Ga", 0.1667, 0.8333, 0.3913], ["Ga", 0.0, 0.0, 0.3913], ["Ga", 0.1667, 0.3333, 0.3913], ["Ga", 0.3333, 0.6667, 0.3913], ["Ga", 0.3333, 0.1667, 0.3913], ["Ga", 0.5, 0.5, 0.3913], ["Ga", 0.6667, 0.8333, 0.3913], ["Ga", 0.5, 0.0, 0.3913], ["Ga", 0.6667, 0.3333, 0.3913], ["Ga", 0.8333, 0.6667, 0.3913], ["Ga", 0.8333, 0.1667, 0.3913], ["N", 0.1667, 0.6667, 0.3771], ["N", 0.3333, 1.0, 0.3771], ["N", 0.1667, 0.1667, 0.3771], ["N", 0.3333, 0.5, 0.3771], ["N", 0.5, 0.8333, 0.3771], ["N", 0.5, 0.3333, 0.3771], ["N", 0.6667, 0.6667, 0.3771], ["N", 0.8333, 1.0, 0.3771], ["N", 0.6667, 0.1667, 0.3771], ["N", 0.8333, 0.5, 0.3771], ["N", 0.0, 0.8333, 0.3771], ["N", 1.0, 0.3333, 0.3771], ["H", 0.3333, 1.0, 0.3545], ["H", 0.1667, 0.1667, 0.3545], ["H", 0.3333, 0.5, 0.3545], ["H", 0.5, 0.8333, 0.3545], ["H", 0.6667, 0.6667, 0.3545], ["H", 0.6667, 0.1667, 0.3545], ["H", 0.8333, 0.5, 0.3545], ["H", 0.0, 0.8333, 0.3545], ["H", 1.0, 0.3333, 0.3545], ["Ga", 0.0027, 0.5011, 0.002], ["Ga", 0.1653, 0.8341, 0.0015], ["Ga", 0.0004, 0.0023, 0.9988], ["Ga", 0.1696, 0.3336, 0.0009], ["Ga", 0.333, 0.672, 0.9999], ["Ga", 0.3325, 0.1616, 0.9986], ["Ga", 0.4984, 0.5016, 0.0009], ["Ga", 0.6671, 0.8363, 0.0002], ["Ga", 0.4999, 0.998, 0.9963], ["Ga", 0.6674, 0.3319, 0.0015], ["Ga", 0.8337, 0.6696, 0.0024], ["Ga", 0.8373, 0.1694, 0.0008], ["N", 0.1649, 0.6687, 0.0157], ["N", 0.3359, 0.9984, 0.0136], ["N", 0.1685, 0.1662, 0.0139], ["N", 0.3328, 0.503, 0.014], ["N", 0.5021, 0.8376, 0.0142], ["N", 0.4983, 0.3314, 0.0136], ["N", 0.666, 0.6689, 0.0148], ["N", 0.8367, 0.0031, 0.0143], ["N", 0.6666, 0.1646, 0.0135], ["N", 0.8338, 0.501, 0.0145], ["N", 0.9992, 0.8367, 0.0147], ["N", 0.0035, 0.3345, 0.0151], ["Ga", 0.167, 0.6672, 0.058], ["Ga", 0.3348, 0.0001, 0.0569], ["Ga", 0.1669, 0.1661, 0.0571], ["Ga", 0.3331, 0.5009, 0.0573], ["Ga", 0.5004, 0.8347, 0.057], ["Ga", 0.4992, 0.3325, 0.0572], ["Ga", 0.6663, 0.6675, 0.0578], ["Ga", 0.8342, 0.0004, 0.0573], ["Ga", 0.6659, 0.1651, 0.057], ["Ga", 0.8336, 0.5001, 0.0579], ["Ga", 0.0004, 0.8345, 0.0577], ["Ga", 0.0005, 0.3332, 0.0579], ["N", 0.0, 0.5, 0.0717], ["N", 0.1667, 0.8333, 0.0717], ["N", 0.0, 0.0, 0.0717], ["N", 0.1667, 0.3333, 0.0717], ["N", 0.3333, 0.6667, 0.0717], ["N", 0.3333, 0.1667, 0.0717], ["N", 0.5, 0.5, 0.0717], ["N", 0.6667, 0.8333, 0.0717], ["N", 0.5, 0.0, 0.0717], ["N", 0.6667, 0.3333, 0.0717], ["N", 0.8333, 0.6667, 0.0717], ["N", 0.8333, 0.1667, 0.0717], ["Ga", 0.0, 0.5, 0.115], ["Ga", 0.1667, 0.8333, 0.115], ["Ga", 0.0, 0.0, 0.115], ["Ga", 0.1667, 0.3333, 0.115], ["Ga", 0.3333, 0.6667, 0.115], ["Ga", 0.3333, 0.1667, 0.115], ["Ga", 0.5, 0.5, 0.115], ["Ga", 0.6667, 0.8333, 0.115], ["Ga", 0.5, 0.0, 0.115], ["Ga", 0.6667, 0.3333, 0.115], ["Ga", 0.8333, 0.6667, 0.115], ["Ga", 0.8333, 0.1667, 0.115], ["N", 0.1667, 0.6667, 0.1292], ["N", 0.3333, 1.0, 0.1292], ["N", 0.1667, 0.1667, 0.1292], ["N", 0.3333, 0.5, 0.1292], ["N", 0.5, 0.8333, 0.1292], ["N", 0.5, 0.3333, 0.1292], ["N", 0.6667, 0.6667, 0.1292], ["N", 0.8333, 1.0, 0.1292], ["N", 0.6667, 0.1667, 0.1292], ["N", 0.8333, 0.5, 0.1292], ["N", 0.0, 0.8333, 0.1292], ["N", 1.0, 0.3333, 0.1292], ["Ga", 0.1667, 0.6667, 0.1725], ["Ga", 0.3333, 1.0, 0.1725], ["Ga", 0.1667, 0.1667, 0.1725], ["Ga", 0.3333, 0.5, 0.1725], ["Ga", 0.5, 0.8333, 0.1725], ["Ga", 0.5, 0.3333, 0.1725], ["Ga", 0.6667, 0.6667, 0.1725], ["Ga", 0.8333, 1.0, 0.1725], ["Ga", 0.6667, 0.1667, 0.1725], ["Ga", 0.8333, 0.5, 0.1725], ["Ga", 0.0, 0.8333, 0.1725], ["Ga", 1.0, 0.3333, 0.1725], ["N", 0.0, 0.5, 0.1867], ["N", 0.1667, 0.8333, 0.1867], ["N", 0.0, 0.0, 0.1867], ["N", 0.1667, 0.3333, 0.1867], ["N", 0.3333, 0.6667, 0.1867], ["N", 0.3333, 0.1667, 0.1867], ["N", 0.5, 0.5, 0.1867], ["N", 0.6667, 0.8333, 0.1867], ["N", 0.5, 0.0, 0.1867], ["N", 0.6667, 0.3333, 0.1867], ["N", 0.8333, 0.6667, 0.1867], ["N", 0.8333, 0.1667, 0.1867], ["Ga", 0.0, 0.5, 0.2301], ["Ga", 0.1667, 0.8333, 0.2301], ["Ga", 0.0, 0.0, 0.2301], ["Ga", 0.1667, 0.3333, 0.2301], ["Ga", 0.3333, 0.6667, 0.2301], ["Ga", 0.3333, 0.1667, 0.2301], ["Ga", 0.5, 0.5, 0.2301], ["Ga", 0.6667, 0.8333, 0.2301], ["Ga", 0.5, 0.0, 0.2301], ["Ga", 0.6667, 0.3333, 0.2301], ["Ga", 0.8333, 0.6667, 0.2301], ["Ga", 0.8333, 0.1667, 0.2301], ["N", 0.1667, 0.6667, 0.2442], ["N", 0.3333, 1.0, 0.2442], ["N", 0.1667, 0.1667, 0.2442], ["N", 0.3333, 0.5, 0.2442], ["N", 0.5, 0.8333, 0.2442], ["N", 0.5, 0.3333, 0.2442], ["N", 0.6667, 0.6667, 0.2442], ["N", 0.8333, 1.0, 0.2442], ["N", 0.6667, 0.1667, 0.2442], ["N", 0.8333, 0.5, 0.2442], ["N", 0.0, 0.8333, 0.2442], ["N", 1.0, 0.3333, 0.2442], ["H", 0.3333, 1.0, 0.2668], ["H", 0.1667, 0.1667, 0.2668], ["H", 0.3333, 0.5, 0.2668], ["H", 0.5, 0.8333, 0.2668], ["H", 0.6667, 0.6667, 0.2668], ["H", 0.6667, 0.1667, 0.2668], ["H", 0.8333, 0.5, 0.2668], ["H", 0.0, 0.8333, 0.2668], ["H", 1.0, 0.3333, 0.2668], ["Hf", 0.8006, 0.9902, 0.6901], ["O", 0.0475, 0.4357, 0.7057], ["O", 0.01, 0.4551, 0.7626], ["O", 0.8719, 0.165, 0.7163], ["Hf", 0.3406, 0.6563, 0.8816], ["O", 0.9965, 0.7475, 0.7678], ["Sn", 0.0163, 0.086, 0.8041], ["Sn", 0.6208, 0.8142, 0.8029], ["Hf", 0.9979, 0.3887, 0.8105], ["O", 0.0728, 0.2589, 0.837], ["O", 0.1375, 0.8256, 0.9604], ["O", 0.2734, 0.8193, 0.7632], ["O", 0.3357, 0.1788, 0.6646], ["O", 0.8304, 0.6719, 0.6625], ["O", 0.174, 0.5391, 0.911], ["O", 0.3637, 0.2521, 0.9104], ["Sn", 0.142, 0.6291, 0.6881], ["O", 0.9893, 0.6586, 0.9143], ["O", 0.798, 0.595, 0.8006], ["O", 0.3333, 0.7157, 0.9619], ["O", 0.8558, 0.2126, 0.9603], ["O", 0.9585, 0.9753, 0.6642], ["O", 0.472, 0.9803, 0.6617], ["O", 0.5994, 0.0724, 0.7612], ["O", 0.3317, 0.733, 0.7105], ["O", 0.3078, 0.8402, 0.9089], ["Hf", 0.9157, 0.205, 0.8706], ["O", 0.7546, 0.606, 0.7386], ["Sn", 0.9945, 0.7396, 0.8146], ["O", 0.6576, 0.7273, 0.8375], ["O", 0.0525, 0.2282, 0.9065], ["O", 0.4711, 0.3843, 0.8443], ["O", 0.6799, 0.4755, 0.9012], ["Sn", 0.3278, 0.0061, 0.6805], ["Sn", 0.3305, 0.0775, 0.8209], ["O", 0.163, 0.9695, 0.7085], ["Hf", 0.1936, 0.9419, 0.7521], ["O", 0.1428, 0.987, 0.9111], ["Sn", 0.0419, 0.313, 0.739], ["O", 0.704, 0.3888, 0.854], ["O", 0.0327, 0.509, 0.9615], ["Hf", 0.2997, 0.3923, 0.8262], ["O", 0.9766, 0.9069, 0.8275], ["Hf", 0.2705, 0.7128, 0.8036], ["O", 0.0579, 0.6019, 0.8111], ["O", 0.9787, 0.4258, 0.8571], ["O", 0.6801, 0.8837, 0.9616], ["Hf", 0.8507, 0.8112, 0.7571], ["O", 0.3673, 0.0964, 0.8648], ["O", 0.0527, 0.994, 0.7681], ["Hf", 0.5412, 0.2148, 0.7412], ["Hf", 0.4758, 0.6964, 0.6862], ["Hf", 0.624, 0.4189, 0.8136], ["O", 0.4638, 0.4579, 0.793], ["Hf", 0.3531, 0.0349, 0.9202], ["O", 0.8703, 0.8775, 0.7157], ["Sn", 0.6942, 0.1887, 0.9346], ["O", 0.6824, 0.3472, 0.9598], ["O", 0.983, 0.4982, 0.66], ["O", 0.6467, 0.7096, 0.769], ["O", 0.1613, 0.315, 0.9594], ["O", 0.3181, 0.4883, 0.8637], ["Hf", 0.8504, 0.5016, 0.7584], ["O", 0.6067, 0.8735, 0.7148], ["Sn", 0.9817, 0.8258, 0.9335], ["Sn", 0.6702, 0.1371, 0.8028], ["O", 0.1837, 0.3235, 0.6629], ["O", 0.5047, 0.5067, 0.9604], ["Sn", 0.6858, 0.8806, 0.9196], ["O", 0.9165, 0.6856, 0.8575], ["O", 0.8172, 0.8073, 0.9076], ["O", 0.2023, 0.2973, 0.7262], ["O", 0.2256, 0.1787, 0.8157], ["O", 0.6509, 0.8343, 0.662], ["Sn", 0.659, 0.5022, 0.9425], ["O", 0.5107, 0.0446, 0.9557], ["O", 0.8209, 0.1504, 0.6619], ["O", 0.7394, 0.0704, 0.9061], ["O", 0.7528, 0.3397, 0.7263], ["O", 0.6209, 0.3826, 0.7684], ["O", 0.3013, 0.6468, 0.6602], ["O", 0.2219, 0.5044, 0.8057], ["O", 0.5363, 0.1994, 0.8156], ["Sn", 0.1751, 0.17, 0.9316], ["O", 0.5706, 0.9484, 0.82], ["Sn", 0.5106, 0.2968, 0.8784], ["O", 0.0093, 0.2387, 0.7812], ["Hf", 0.8437, 0.3214, 0.6863], ["O", 0.3324, 0.7402, 0.8446], ["O", 0.5292, 0.7399, 0.8979], ["Sn", 0.4585, 0.8739, 0.7421], ["O", 0.0201, 0.6824, 0.7115], ["O", 0.8671, 0.0085, 0.8648], ["O", 0.4155, 0.0228, 0.7206], ["O", 0.8653, 0.3384, 0.9083], ["O", 0.6938, 0.3188, 0.663], ["Hf", 0.3288, 0.3494, 0.6911], ["Hf", 0.8768, 0.5047, 0.8792], ["O", 0.208, 0.8744, 0.8146], ["Sn", 0.0321, 0.3614, 0.9348], ["O", 0.1604, 0.828, 0.6616], ["Hf", 0.8287, 0.8183, 0.8605], ["O", 0.827, 0.1925, 0.8303], ["O", 0.5519, 0.175, 0.9059], ["O", 0.4454, 0.7507, 0.7782], ["O", 0.3562, 0.1044, 0.7714], ["O", 0.7968, 0.3539, 0.7951], ["O", 0.4713, 0.522, 0.6636], ["O", 0.4674, 0.3235, 0.7208], ["O", 0.0022, 0.9986, 0.9572], ["Hf", 0.5456, 0.5127, 0.7502], ["O", 0.8239, 0.6731, 0.9607], ["Sn", 0.9795, 0.8155, 0.6864], ["Sn", 0.1739, 0.6884, 0.9373], ["O", 0.8166, 0.9473, 0.7878], ["O", 0.4442, 0.5531, 0.7177], ["O", 0.3021, 0.1243, 0.9586]]}, "structure_after_r2scan": {"lattice_angstrom": [[9.567, 5.524, 0.0], [-9.567, 5.524, 0.0], [0.0, 0.0, 45.155]], "sites_fractional": [["Ga", 0.9948, 0.4985, 0.6193], ["Ga", 0.1641, 0.8315, 0.6191], ["Ga", 0.9955, 0.9976, 0.6229], ["Ga", 0.1663, 0.3323, 0.6232], ["Ga", 0.3272, 0.6617, 0.6191], ["Ga", 0.3319, 0.1708, 0.622], ["Ga", 0.4971, 0.5035, 0.6227], ["Ga", 0.6652, 0.8318, 0.6204], ["Ga", 0.4979, 0.9976, 0.6212], ["Ga", 0.6686, 0.3317, 0.6236], ["Ga", 0.8312, 0.665, 0.6224], ["Ga", 0.8293, 0.1632, 0.6205], ["N", 0.163, 0.6655, 0.6061], ["N", 0.3312, 0.0023, 0.6076], ["N", 0.1627, 0.1631, 0.6081], ["N", 0.33, 0.497, 0.6063], ["N", 0.4967, 0.8303, 0.6069], ["N", 0.5014, 0.3361, 0.6093], ["N", 0.665, 0.6654, 0.6074], ["N", 0.8317, 0.9981, 0.607], ["N", 0.6634, 0.1637, 0.6069], ["N", 0.8288, 0.4989, 0.6067], ["N", 0.9981, 0.8335, 0.6074], ["N", 0.9987, 0.3309, 0.6077], ["Ga", 0.1662, 0.6664, 0.5631], ["Ga", 0.3335, 0.0011, 0.564], ["Ga", 0.1658, 0.166, 0.5646], ["Ga", 0.333, 0.4989, 0.5638], ["Ga", 0.5, 0.8333, 0.5638], ["Ga", 0.501, 0.3343, 0.565], ["Ga", 0.6664, 0.666, 0.5643], ["Ga", 0.8336, 0.9998, 0.5639], ["Ga", 0.6663, 0.1668, 0.5641], ["Ga", 0.832, 0.4998, 0.564], ["Ga", 0.999, 0.8335, 0.5641], ["Ga", 0.0006, 0.3328, 0.5643], ["N", 0.0, 0.5, 0.5497], ["N", 0.1667, 0.8333, 0.5497], ["N", 0.0, 0.0, 0.5497], ["N", 0.1667, 0.3333, 0.5497], ["N", 0.3333, 0.6667, 0.5497], ["N", 0.3333, 0.1667, 0.5497], ["N", 0.5, 0.5, 0.5497], ["N", 0.6667, 0.8333, 0.5497], ["N", 0.5, 0.0, 0.5497], ["N", 0.6667, 0.3333, 0.5497], ["N", 0.8333, 0.6667, 0.5497], ["N", 0.8333, 0.1667, 0.5497], ["Ga", 0.0, 0.5, 0.5063], ["Ga", 0.1667, 0.8333, 0.5063], ["Ga", 0.0, 0.0, 0.5063], ["Ga", 0.1667, 0.3333, 0.5063], ["Ga", 0.3333, 0.6667, 0.5063], ["Ga", 0.3333, 0.1667, 0.5063], ["Ga", 0.5, 0.5, 0.5063], ["Ga", 0.6667, 0.8333, 0.5063], ["Ga", 0.5, 0.0, 0.5063], ["Ga", 0.6667, 0.3333, 0.5063], ["Ga", 0.8333, 0.6667, 0.5063], ["Ga", 0.8333, 0.1667, 0.5063], ["N", 0.1667, 0.6667, 0.4921], ["N", 0.3333, 1.0, 0.4921], ["N", 0.1667, 0.1667, 0.4921], ["N", 0.3333, 0.5, 0.4921], ["N", 0.5, 0.8333, 0.4921], ["N", 0.5, 0.3333, 0.4921], ["N", 0.6667, 0.6667, 0.4921], ["N", 0.8333, 1.0, 0.4921], ["N", 0.6667, 0.1667, 0.4921], ["N", 0.8333, 0.5, 0.4921], ["N", 0.0, 0.8333, 0.4921], ["N", 1.0, 0.3333, 0.4921], ["Ga", 0.1667, 0.6667, 0.4488], ["Ga", 0.3333, 1.0, 0.4488], ["Ga", 0.1667, 0.1667, 0.4488], ["Ga", 0.3333, 0.5, 0.4488], ["Ga", 0.5, 0.8333, 0.4488], ["Ga", 0.5, 0.3333, 0.4488], ["Ga", 0.6667, 0.6667, 0.4488], ["Ga", 0.8333, 1.0, 0.4488], ["Ga", 0.6667, 0.1667, 0.4488], ["Ga", 0.8333, 0.5, 0.4488], ["Ga", 0.0, 0.8333, 0.4488], ["Ga", 1.0, 0.3333, 0.4488], ["N", 0.0, 0.5, 0.4346], ["N", 0.1667, 0.8333, 0.4346], ["N", 0.0, 0.0, 0.4346], ["N", 0.1667, 0.3333, 0.4346], ["N", 0.3333, 0.6667, 0.4346], ["N", 0.3333, 0.1667, 0.4346], ["N", 0.5, 0.5, 0.4346], ["N", 0.6667, 0.8333, 0.4346], ["N", 0.5, 0.0, 0.4346], ["N", 0.6667, 0.3333, 0.4346], ["N", 0.8333, 0.6667, 0.4346], ["N", 0.8333, 0.1667, 0.4346], ["Ga", 0.0, 0.5, 0.3913], ["Ga", 0.1667, 0.8333, 0.3913], ["Ga", 0.0, 0.0, 0.3913], ["Ga", 0.1667, 0.3333, 0.3913], ["Ga", 0.3333, 0.6667, 0.3913], ["Ga", 0.3333, 0.1667, 0.3913], ["Ga", 0.5, 0.5, 0.3913], ["Ga", 0.6667, 0.8333, 0.3913], ["Ga", 0.5, 0.0, 0.3913], ["Ga", 0.6667, 0.3333, 0.3913], ["Ga", 0.8333, 0.6667, 0.3913], ["Ga", 0.8333, 0.1667, 0.3913], ["N", 0.1667, 0.6667, 0.3771], ["N", 0.3333, 1.0, 0.3771], ["N", 0.1667, 0.1667, 0.3771], ["N", 0.3333, 0.5, 0.3771], ["N", 0.5, 0.8333, 0.3771], ["N", 0.5, 0.3333, 0.3771], ["N", 0.6667, 0.6667, 0.3771], ["N", 0.8333, 1.0, 0.3771], ["N", 0.6667, 0.1667, 0.3771], ["N", 0.8333, 0.5, 0.3771], ["N", 0.0, 0.8333, 0.3771], ["N", 1.0, 0.3333, 0.3771], ["H", 0.3333, 1.0, 0.3545], ["H", 0.1667, 0.1667, 0.3545], ["H", 0.3333, 0.5, 0.3545], ["H", 0.5, 0.8333, 0.3545], ["H", 0.6667, 0.6667, 0.3545], ["H", 0.6667, 0.1667, 0.3545], ["H", 0.8333, 0.5, 0.3545], ["H", 0.0, 0.8333, 0.3545], ["H", 1.0, 0.3333, 0.3545], ["Ga", 0.0052, 0.5017, 0.0016], ["Ga", 0.1676, 0.8347, 0.0015], ["Ga", 0.0025, 0.0028, 0.9986], ["Ga", 0.1719, 0.3339, 0.0008], ["Ga", 0.3357, 0.6724, 0.9996], ["Ga", 0.3345, 0.1622, 0.9986], ["Ga", 0.5007, 0.502, 0.0003], ["Ga", 0.6691, 0.837, 1.0], ["Ga", 0.5025, 0.9998, 0.9964], ["Ga", 0.6695, 0.3323, 0.0012], ["Ga", 0.8359, 0.6704, 0.0024], ["Ga", 0.84, 0.1703, 0.0007], ["N", 0.1676, 0.6693, 0.0154], ["N", 0.338, 0.9992, 0.0136], ["N", 0.1704, 0.1664, 0.0138], ["N", 0.3354, 0.5034, 0.0137], ["N", 0.504, 0.8383, 0.014], ["N", 0.5006, 0.3318, 0.0134], ["N", 0.668, 0.6694, 0.0145], ["N", 0.8388, 0.0037, 0.014], ["N", 0.6693, 0.1656, 0.0134], ["N", 0.8362, 0.5016, 0.0143], ["N", 0.0016, 0.8375, 0.0145], ["N", 0.006, 0.3354, 0.0149], ["Ga", 0.1673, 0.6673, 0.0579], ["Ga", 0.335, 0.0002, 0.0569], ["Ga", 0.1671, 0.1662, 0.0571], ["Ga", 0.3335, 0.5009, 0.0572], ["Ga", 0.5005, 0.8348, 0.0569], ["Ga", 0.4994, 0.3327, 0.0571], ["Ga", 0.6663, 0.6674, 0.0577], ["Ga", 0.8344, 0.0004, 0.0572], ["Ga", 0.6662, 0.1653, 0.057], ["Ga", 0.8339, 0.5001, 0.0578], ["Ga", 0.0006, 0.8347, 0.0577], ["Ga", 0.0009, 0.3334, 0.0579], ["N", 0.0, 0.5, 0.0717], ["N", 0.1667, 0.8333, 0.0717], ["N", 0.0, 0.0, 0.0717], ["N", 0.1667, 0.3333, 0.0717], ["N", 0.3333, 0.6667, 0.0717], ["N", 0.3333, 0.1667, 0.0717], ["N", 0.5, 0.5, 0.0717], ["N", 0.6667, 0.8333, 0.0717], ["N", 0.5, 0.0, 0.0717], ["N", 0.6667, 0.3333, 0.0717], ["N", 0.8333, 0.6667, 0.0717], ["N", 0.8333, 0.1667, 0.0717], ["Ga", 0.0, 0.5, 0.115], ["Ga", 0.1667, 0.8333, 0.115], ["Ga", 0.0, 0.0, 0.115], ["Ga", 0.1667, 0.3333, 0.115], ["Ga", 0.3333, 0.6667, 0.115], ["Ga", 0.3333, 0.1667, 0.115], ["Ga", 0.5, 0.5, 0.115], ["Ga", 0.6667, 0.8333, 0.115], ["Ga", 0.5, 0.0, 0.115], ["Ga", 0.6667, 0.3333, 0.115], ["Ga", 0.8333, 0.6667, 0.115], ["Ga", 0.8333, 0.1667, 0.115], ["N", 0.1667, 0.6667, 0.1292], ["N", 0.3333, 1.0, 0.1292], ["N", 0.1667, 0.1667, 0.1292], ["N", 0.3333, 0.5, 0.1292], ["N", 0.5, 0.8333, 0.1292], ["N", 0.5, 0.3333, 0.1292], ["N", 0.6667, 0.6667, 0.1292], ["N", 0.8333, 1.0, 0.1292], ["N", 0.6667, 0.1667, 0.1292], ["N", 0.8333, 0.5, 0.1292], ["N", 0.0, 0.8333, 0.1292], ["N", 1.0, 0.3333, 0.1292], ["Ga", 0.1667, 0.6667, 0.1725], ["Ga", 0.3333, 1.0, 0.1725], ["Ga", 0.1667, 0.1667, 0.1725], ["Ga", 0.3333, 0.5, 0.1725], ["Ga", 0.5, 0.8333, 0.1725], ["Ga", 0.5, 0.3333, 0.1725], ["Ga", 0.6667, 0.6667, 0.1725], ["Ga", 0.8333, 1.0, 0.1725], ["Ga", 0.6667, 0.1667, 0.1725], ["Ga", 0.8333, 0.5, 0.1725], ["Ga", 0.0, 0.8333, 0.1725], ["Ga", 1.0, 0.3333, 0.1725], ["N", 0.0, 0.5, 0.1867], ["N", 0.1667, 0.8333, 0.1867], ["N", 0.0, 0.0, 0.1867], ["N", 0.1667, 0.3333, 0.1867], ["N", 0.3333, 0.6667, 0.1867], ["N", 0.3333, 0.1667, 0.1867], ["N", 0.5, 0.5, 0.1867], ["N", 0.6667, 0.8333, 0.1867], ["N", 0.5, 0.0, 0.1867], ["N", 0.6667, 0.3333, 0.1867], ["N", 0.8333, 0.6667, 0.1867], ["N", 0.8333, 0.1667, 0.1867], ["Ga", 0.0, 0.5, 0.2301], ["Ga", 0.1667, 0.8333, 0.2301], ["Ga", 0.0, 0.0, 0.2301], ["Ga", 0.1667, 0.3333, 0.2301], ["Ga", 0.3333, 0.6667, 0.2301], ["Ga", 0.3333, 0.1667, 0.2301], ["Ga", 0.5, 0.5, 0.2301], ["Ga", 0.6667, 0.8333, 0.2301], ["Ga", 0.5, 0.0, 0.2301], ["Ga", 0.6667, 0.3333, 0.2301], ["Ga", 0.8333, 0.6667, 0.2301], ["Ga", 0.8333, 0.1667, 0.2301], ["N", 0.1667, 0.6667, 0.2442], ["N", 0.3333, 1.0, 0.2442], ["N", 0.1667, 0.1667, 0.2442], ["N", 0.3333, 0.5, 0.2442], ["N", 0.5, 0.8333, 0.2442], ["N", 0.5, 0.3333, 0.2442], ["N", 0.6667, 0.6667, 0.2442], ["N", 0.8333, 1.0, 0.2442], ["N", 0.6667, 0.1667, 0.2442], ["N", 0.8333, 0.5, 0.2442], ["N", 0.0, 0.8333, 0.2442], ["N", 1.0, 0.3333, 0.2442], ["H", 0.3333, 1.0, 0.2668], ["H", 0.1667, 0.1667, 0.2668], ["H", 0.3333, 0.5, 0.2668], ["H", 0.5, 0.8333, 0.2668], ["H", 0.6667, 0.6667, 0.2668], ["H", 0.6667, 0.1667, 0.2668], ["H", 0.8333, 0.5, 0.2668], ["H", 0.0, 0.8333, 0.2668], ["H", 1.0, 0.3333, 0.2668], ["Hf", 0.8104, 0.9914, 0.6901], ["O", 0.0579, 0.4344, 0.7052], ["O", 0.0214, 0.4566, 0.7622], ["O", 0.8825, 0.1649, 0.7164], ["Hf", 0.3478, 0.6565, 0.882], ["O", 0.0079, 0.7496, 0.7674], ["Sn", 0.0249, 0.0864, 0.8043], ["Sn", 0.6296, 0.8145, 0.8025], ["Hf", 0.0072, 0.39, 0.8103], ["O", 0.081, 0.2596, 0.837], ["O", 0.1433, 0.8252, 0.9603], ["O", 0.2851, 0.8211, 0.7631], ["O", 0.3411, 0.1778, 0.6646], ["O", 0.8362, 0.6715, 0.6623], ["O", 0.1762, 0.5374, 0.9103], ["O", 0.3686, 0.251, 0.9096], ["Sn", 0.1506, 0.6284, 0.6884], ["O", 0.9961, 0.6605, 0.914], ["O", 0.8086, 0.5955, 0.7998], ["O", 0.3366, 0.7074, 0.961], ["O", 0.8608, 0.2114, 0.96], ["O", 0.9655, 0.9737, 0.6642], ["O", 0.4755, 0.9808, 0.6614], ["O", 0.6087, 0.0734, 0.761], ["O", 0.3408, 0.7346, 0.7105], ["O", 0.3127, 0.8395, 0.9088], ["Hf", 0.923, 0.2045, 0.8703], ["O", 0.7646, 0.607, 0.7383], ["Sn", 0.0037, 0.7398, 0.8145], ["O", 0.6678, 0.7267, 0.8367], ["O", 0.06, 0.2283, 0.9063], ["O", 0.4798, 0.3847, 0.8443], ["O", 0.6861, 0.4758, 0.9011], ["Sn", 0.3328, 0.0053, 0.6809], ["Sn", 0.3405, 0.0802, 0.8204], ["O", 0.1684, 0.9632, 0.7092], ["Hf", 0.2035, 0.9431, 0.7528], ["O", 0.149, 0.9869, 0.9109], ["Sn", 0.0518, 0.3138, 0.739], ["O", 0.7122, 0.3892, 0.854], ["O", 0.0361, 0.508, 0.9611], ["Hf", 0.3094, 0.3937, 0.8263], ["O", 0.9855, 0.9071, 0.8274], ["Hf", 0.2815, 0.7141, 0.8038], ["O", 0.0684, 0.6037, 0.8103], ["O", 0.9856, 0.4271, 0.8567], ["O", 0.682, 0.8765, 0.961], ["Hf", 0.8605, 0.8121, 0.7572], ["O", 0.3765, 0.0976, 0.8641], ["O", 0.0616, 0.9956, 0.7683], ["Hf", 0.5513, 0.2176, 0.741], ["Hf", 0.4848, 0.6982, 0.6859], ["Hf", 0.6338, 0.4208, 0.8135], ["O", 0.474, 0.4598, 0.7931], ["Hf", 0.3592, 0.0341, 0.9201], ["O", 0.8773, 0.8754, 0.7158], ["Sn", 0.6997, 0.1874, 0.9344], ["O", 0.6869, 0.3459, 0.9594], ["O", 0.9918, 0.4986, 0.6599], ["O", 0.6565, 0.7113, 0.7684], ["O", 0.1665, 0.3151, 0.9591], ["O", 0.3272, 0.4901, 0.8638], ["Hf", 0.8614, 0.5035, 0.7575], ["O", 0.6153, 0.8751, 0.7148], ["Sn", 0.9887, 0.8268, 0.9336], ["Sn", 0.679, 0.1377, 0.8026], ["O", 0.1938, 0.3257, 0.6625], ["O", 0.5086, 0.503, 0.9598], ["Sn", 0.6942, 0.8801, 0.9192], ["O", 0.9239, 0.6847, 0.857], ["O", 0.8263, 0.8085, 0.9073], ["O", 0.213, 0.3001, 0.7261], ["O", 0.2348, 0.1806, 0.8154], ["O", 0.6582, 0.8366, 0.6617], ["Sn", 0.6662, 0.5028, 0.9424], ["O", 0.5155, 0.0434, 0.9554], ["O", 0.8292, 0.1505, 0.6618], ["O", 0.7458, 0.0693, 0.9059], ["O", 0.7622, 0.3409, 0.7259], ["O", 0.6304, 0.3845, 0.7682], ["O", 0.3095, 0.6484, 0.6601], ["O", 0.2319, 0.5055, 0.8056], ["O", 0.5464, 0.2015, 0.8151], ["Sn", 0.1817, 0.1706, 0.9314], ["O", 0.577, 0.9479, 0.819], ["Sn", 0.5181, 0.2966, 0.8783], ["O", 0.0185, 0.2394, 0.7813], ["Hf", 0.8531, 0.3225, 0.6861], ["O", 0.3409, 0.7406, 0.845], ["O", 0.5402, 0.742, 0.8966], ["Sn", 0.4684, 0.8754, 0.7421], ["O", 0.0222, 0.6739, 0.7112], ["O", 0.8739, 0.0081, 0.8641], ["O", 0.4256, 0.0253, 0.7204], ["O", 0.8706, 0.3373, 0.9081], ["O", 0.7037, 0.3185, 0.6624], ["Hf", 0.3382, 0.3512, 0.6908], ["Hf", 0.8849, 0.5053, 0.8793], ["O", 0.2177, 0.8767, 0.8136], ["Sn", 0.0372, 0.3606, 0.9347], ["O", 0.1649, 0.8272, 0.6617], ["Hf", 0.8368, 0.8183, 0.8603], ["O", 0.8346, 0.1924, 0.8302], ["O", 0.5577, 0.1729, 0.9055], ["O", 0.4538, 0.7487, 0.778], ["O", 0.3659, 0.1071, 0.7715], ["O", 0.8069, 0.3534, 0.7945], ["O", 0.479, 0.5244, 0.6631], ["O", 0.4771, 0.324, 0.7203], ["O", 0.0076, 0.9993, 0.9569], ["Hf", 0.5556, 0.5144, 0.75], ["O", 0.8303, 0.6734, 0.9605], ["Sn", 0.9844, 0.8111, 0.6868], ["Sn", 0.1785, 0.687, 0.9371], ["O", 0.8255, 0.9488, 0.7877], ["O", 0.4546, 0.5545, 0.7174], ["O", 0.3071, 0.1254, 0.9584]]}, "definitions": "The barrier for holes is the channel's valence edge less the insulator's, and that for electrons is the insulator's conduction edge less the channel's. By our own rule, the glass's valence edge passes over one filled level for every 20 anions, which in oxides usually puts it 0.2 to 0.7 eV under the highest, and with nitrogen can put it further. Its conduction edge passes over up to as many empty levels that are spread over fewer than ten atoms.", "run_times": ["r²SCAN and HSE06 on the channel's crystal (4 atoms): 11 s on 16 vCPUs (Intel Xeon).", "melt, quench and vibrations of the glass with PET-MAD, 6 runs (102 atoms): 1,471 to 1,591 s each on 4 vCPUs (AMD EPYC).", "r²SCAN relaxation of the glass in the DFT code, 6 runs (102 atoms): 178 to 935 s each on 16 vCPUs (AMD EPYC, Intel Xeon).", "levels of the glass in the DFT code, once with HSE06 and twice with dielectric-dependent PBE0, 6 runs (102 atoms): 383 to 2,407 s each on 16 vCPUs (AMD EPYC, Intel Xeon).", "melt and quench of the insulator on the channel with PET-MAD, 10 runs (285 atoms): 1,257 to 2,180 s each on 16 vCPUs (AMD EPYC).", "r²SCAN relaxation of the stack in the DFT code, 10 runs (375 atoms): 506 to 1,375 s each on 16 vCPUs (AMD EPYC, Intel Xeon)."]}